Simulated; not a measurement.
{"formula": "V4Rh3Pt", "space_group": "Pmma", "property": "altermagnetism and spin splitting", "method": {"name": "r²SCAN", "program": "dft", "known_error": "Its classing of a given order agreed with a second analysis for all 137 antiferromagnets in our tests, so it is as sure as the calculated order and structure."}, "notes": ["The values leave out spin–orbit coupling.", "The remaining notes are on the crystal's structure and ground state.", "r²SCAN can give a metal moments that are too large, or that the real one lacks, and can choose the wrong order."], "caution": "The crystal's structure or ground state is in some doubt; see the notes after the results.", "structure": {"cell": {"a": 8.704, "b": 5.466, "c": 4.626}, "sites": [["V", "4g", 0, 0.2504, 0], ["V", "4k", 0.25, 0.2442, 0.3544], ["Rh", "2c", 0, 0, 0.5], ["Rh", "2e", 0.25, 0, 0.8655], ["Rh", "2f", 0.25, 0.5, 0.8621], ["Pt", "2d", 0, 0.5, 0.5]], "relaxed_in": "r²SCAN", "starting_structure": "a calculated one from the Alexandria database"}, "values": {"is_altermagnet": false, "largest_spin_moment_within_a_sphere_μB": 1.13, "best_other_order_less_best_altermagnet_meV_per_magnetic_atom": -8.0}, "ground_state": {"method": "r²SCAN", "program": "dft", "energy_above_hull_meV_per_atom": 38, "magnetic_order": "antiferromagnetic"}, "notes_on_the_results": {"notes": ["In the calculated order, spins are parallel out to 2.67 Å, and opposed in half of the V1–V2 pairs at 2.72 Å and in half of the V1–V1 pairs at 2.73 Å. An element's sites are numbered as they come in the structure. The real crystal's pattern can be another.", "It isn't an altermagnet, since a translation takes one spin's atoms to the other's, which makes the two spins' bands the same at every k-point. Of the orders that were searched, the best altermagnet lies 8 meV per V higher. That compares the best order of each sort on the structure and k-points of the search's rougher runs, and so leaves out what each gains by relaxing.", "The remaining notes are on the crystal's structure and ground state.", "In its magnetic order, a distortion shifts atoms by up to 0.02 Å, which is averaged out in the structure that is given."]}}